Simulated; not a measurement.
{"formula": "W2Ir2PtB5", "space_group": "Imm2", "property": "plasma frequency and Fermi velocity", "method": {"name": "r²SCAN", "program": "The DFT code and BoltzTraP2 26.3.1", "known_error": "In our tests on 28 metals, its plasma frequencies missed the measured ones by 13% in the median and were mostly too high, most of all in the magnets Fe and FeSn, at 1.7 and 2.6 times the measured."}, "notes": ["BoltzTraP2 interpolated the bands from 2186 irreducible k-points. The sums over the Fermi surface are at 300 K, without spin–orbit coupling. The plasma frequency is Drude's, unscreened. All electrons are taken to have one mean free path λ, which isn't calculated. Correlations that make electrons heavier are left out."], "values": {"plasma_frequency_eV": 3.5, "rms_fermi_velocity_1e5_m_per_s": 3.85, "resistivity_times_mean_free_path_1e-16_ohm_m2": 17.6, "lowest_plasma_frequency_eV": 2.41, "highest_plasma_frequency_eV": 4.17, "resistivity_times_mean_free_path_along_best_axis_1e-16_ohm_m2": 13.7, "resistivity_times_mean_free_path_along_worst_axis_1e-16_ohm_m2": 31.7}, "structure": {"cell": {"a": 2.89, "b": 15.791, "c": 4.719}, "sites": [["W", "4d", 0, 0.3468, 0], ["Ir", "4d", 0, 0.0954, 0.0019], ["Pt", "2a", 0, 0, 0.4973], ["B", "2b", 0, 0.5, 0.6376], ["B", "4d", 0, 0.2215, 0.2012], ["B", "4d", 0, 0.2209, 0.8001]], "relaxed_in": "r²SCAN", "starting_structure": "a calculated one, made by putting other elements into a structure from the Materials Project or the Crystallography Open Database and relaxing it with the learned potential PET-OMat"}, "ground_state": {"method": "r²SCAN", "program": "dft", "energy_above_hull_meV_per_atom": 17, "magnetic_order": "none"}, "notes_on_the_results": {"notes": ["The plasma frequency is 4.17 eV along a, 3.69 along c and 2.41 along b, with a root mean square of 3.50. On their own k-mesh, these sums have 0.34 states per eV and atom at the Fermi level.", "The resistivity times λ is 13.7 × 10⁻¹⁶ Ω m² along a, 15.3 along c and 31.7 along b, with a harmonic mean of 17.6."]}, "run_times": {"this_property": ["r²SCAN single point with band energies, 8 runs (10 atoms, 405 k-points): from 9 s (bands at 142 k-points) to 24 s (bands at 1,093 k-points) on 16 vCPUs (AMD EPYC), summing to 2.2 min.", "BoltzTraP2, band interpolation and Boltzmann transport, 4 runs (10 atoms, 5 bands): from 4 s (142 irreducible k-points) to 25 s (2,186 irreducible k-points) on 4 vCPUs (AMD EPYC), summing to 40 s.", "Together these used 38 vCPU-minutes."]}}